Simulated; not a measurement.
{"formula": "BaPt(AsO4)2", "space_group": "P-3", "property": "lattice thermal conductivity", "of": {"temperature_K": 600}, "method": {"name": "the phonons' Boltzmann equation with three-phonon, four-phonon and isotope scattering, and wave-like tunnelling between branches, on forces from r²SCAN", "program": "The DFT code, phono3py 4.13 and FourPhonon 1.3, with our own scripts for the force constants", "known_error": "In our tests near 300 K, some in PBEsol, crystals that were too anharmonic for this method or had imaginary modes came out at 0.3 to 4 times the measured value."}, "notes": ["The crystal is taken as perfectly ordered, and any mixing of its elements on one kind of site, as in a solid solution, would usually lower the conductivity, and greatly if their masses differ widely.", "An element's sites are numbered in the order in which the structure lists them.", "Wavevectors q are in the reciprocal axes of the conventional cell.", "The values leave out spin–orbit coupling.", "The remaining notes are on the crystal's structure and ground state.", "In our tests on compounds of Rh, Ir, Pd, Pt or Au with oxygen or a halogen, the gap in r²SCAN was typically 30 to 50% narrower than HSE06's, which may itself be too wide."], "caution": "Some of these results are doubtful; see the notes after them.", "structure": {"cell": {"a": 4.941, "c": 7.956}, "sites": [["Ba", "1a", 0, 0, 0], ["Pt", "1b", 0, 0, 0.5], ["As", "2d", "1/3", "2/3", 0.2858], ["O", "2d", "1/3", "2/3", 0.0766], ["O", "6g", 0.0133, 0.3212, 0.3432]], "relaxed_in": "r²SCAN", "starting_structure": "a calculated one from the Alexandria database"}, "values": {"conductivity_W_per_m_K": null}, "ground_state": {"method": "r²SCAN", "program": "dft", "energy_above_hull_meV_per_atom": 26, "magnetic_order": "none"}, "notes_on_the_results": {"notes": ["The conductivity isn't settled, since at 600 K the calculated widths of its phonons are on average 8.1% of their frequencies, and we trust this perturbation theory only up to 8%. Without four-phonon scattering, whose calculated rates are unsure once they are so high, the mean width would be 5.0%. The fitted force constants give no imaginary phonon.", "The solution itself came to 1.24 W/(m K), as a mean over directions. That and the figures below may be far off, and count as no values. In our tests, crystals that were too anharmonic mostly came out at 0.4 to 0.9 times their measured conductivities, but CuI at 4 times. The force constants were fitted to the forces in 118 randomly displaced supercells, with Born charges found by perturbation theory with r²SCAN.", "By direction, the solution came to 1.43 W/(m K) in the plane of a and b, and 0.88 along c.", "The heat capacity is 2.68 MJ/(m³ K). In displacements as large as classical thermal motion's, the cubic forces are 21% of the harmonic ones. The strongest bonds set that figure, which says little of a loosely held atom. Over all the modes, most of which carry little heat, the phonons' widths are on average 8.1% of their frequencies, and would be 5.0% without four-phonon scattering. Four-phonon collisions make 26% of the scattering of those that carry the heat.", "Half of the heat is carried by phonons below 48 cm⁻¹, and nine tenths below 283, in a spectrum that reaches 895 and whose widest gap runs from 564 to 767. Half is carried by free paths of over 6.6 nm, in modes that hold 0.74% of the heat capacity. Half is carried by phonons that are faster than 2.3 km/s, and half by those that live longer than 2.5 ps. These medians follow whichever modes still carry the heat, so more scattering can raise them.", "By frequency, in steps of 100 cm⁻¹ from zero, the shares of the heat are 76, 7, 7, 2, 2 and 3%, with 3% above 600. By branch, counted from the lowest at each wavevector, the first 6 carry 20, 23, 26, 3, 2 and 2%, and the other 30 together 22%.", "These are the 8 modes with the largest shares of the heat on this mesh of 847 wavevectors, each with its number of equivalent wavevectors, its frequency, speed and lifetime, and their joint share: branch 3 at q = (1/11, 0, 0), ×6, 31 cm⁻¹, 4.3 km/s, 12 ps, 9.4%; branch 2 at q = (1/11, 0, 0), ×6, 19 cm⁻¹, 2.8 km/s, 12 ps, 3.8%; branch 1 at q = (1/11, 0, 0), ×6, 17 cm⁻¹, 2.6 km/s, 13 ps, 3.7%; branch 3 at q = (1/11, 0, 1/7), ×6, 41 cm⁻¹, 4.2 km/s, 4.0 ps, 2.5%; branch 2 at q = (0, 1/11, 1/7), ×6, 26 cm⁻¹, 2.8 km/s, 9.1 ps, 2.5%; branch 1 at q = (0, 1/11, 1/7), ×6, 19 cm⁻¹, 2.1 km/s, 14 ps, 2.1%; branch 3 at q = (0, 1/11, 1/7), ×6, 38 cm⁻¹, 4.0 km/s, 3.8 ps, 2.0%; branch 3 at q = (0, 0, 1/7), ×2, 21 cm⁻¹, 3.4 km/s, 14 ps, 1.9%. The modes nearest Γ also stand for the longer waves that the mesh misses, so their shares, and those of the lowest frequencies, depend on the mesh. The four-phonon rates are sampled at random, so the lifetime and share of a mode that is scattered mostly that way can be far off.", "It would be 26% higher without four-phonon scattering, the same with one isotope of each element, and the same by relaxation times. Tunnelling between modes gives 36% of it, or 0.45 W/(m K), which is left out of the shares of the heat above. Our own correction for the longest sound waves, which phono3py's mesh samples poorly, gives 9% of the conductivity. In grains of 100 nm, whose walls scatter every phonon, it is 1.14 W/(m K), or 92% as much. That includes 0.45 W/(m K) of tunnelling, which was calculated again with the walls' scattering added to the modes' widths. Of the heat in those grains, tunnelling aside, half is carried below 53 cm⁻¹ and nine tenths below 323, and the lowest three branches carry 65%. With tunnelling, the conductivity within such a grain is 1.30 W/(m K) along a, 1.30 along b and 0.82 along c. Tunnelling isn't calculated again for the mean values without four-phonon scattering and with one isotope of each element, but is held at 0.45 W/(m K).", "By the fitted force constants, the lowest optical mode at Γ is 74 cm⁻¹, moving the atoms mostly perpendicular to c, with 74% of its kinetic energy on Ba and 13% on Pt; and the lowest mode of the waves that double the cell, at A, is 46 cm⁻¹, moving the atoms mostly perpendicular to c, with 46% of its kinetic energy on Pt, 28% on As and 26% on O (25% on O2). A mode can be low because its atoms are heavy, so these shares needn't show which atom is held most loosely.", "At 600 K its phonons are strongly damped. Heat then also shifts their frequencies, which is left out, and can change the value by a third or more.", "A separate calculation of its harmonic spectrum, by frozen waves, found no imaginary mode at its own wavevectors."]}, "run_times": {"this_property": ["Drawing of randomly displaced supercells: 2 s on 4 vCPUs (AMD EPYC).", "r²SCAN single point, 94 runs: from 13 s (36 atoms, 6 k-points) to 54 s (48 atoms, 2×2×2 k-mesh) on 4 vCPUs (Intel Xeon), summing to 43 min.", "r²SCAN single point, 28 runs (60 atoms): from 6 s to 22 s (both of those: 6 k-points) on 16 vCPUs (Intel Xeon), summing to 5.6 min.", "r²SCAN DFPT permittivity and Born charges with their ground state (12 atoms, 150 k-points, further k-points of its own for the field's response): 9 s on 16 vCPUs (Intel Xeon).", "phono3py and FourPhonon, phonon Boltzmann transport with three-phonon scattering and randomly sampled four-phonon processes, after a fit of force constants to given forces (12 atoms, 847 three-phonon q-points): 4.2 min on 16 vCPUs (Intel Xeon).", "Together these used 5.5 vCPU-hours."]}}